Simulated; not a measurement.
{"formula": "PdCuAu2", "space_group": "Fm-3m", "property": "Mössbauer parameters", "of": {"nucleus": "197Au"}, "method": {"name": "r²SCAN", "program": "dft", "known_error": "In our tests on ten salts, and no alloy, its splittings missed the measured ones by 0.4 mm/s on average, and by as much where they were small."}, "notes": ["The parameters are for atoms at rest. They are calculated with harder PAW data than usual. Velocities are for the γ ray of 77.3 keV.", "The values leave out spin–orbit coupling."], "caution": "The crystal's structure or ground state is in some doubt; see the notes after the results.", "structure": {"cell": {"a": 6.286}, "sites": [["Pd", "4a", 0, 0, 0], ["Cu", "4b", 0.5, 0.5, 0.5], ["Au", "8c", 0.25, 0.25, 0.25]], "relaxed_in": "r²SCAN", "starting_structure": "a calculated one from the Alexandria database"}, "values": {"sites": {"Au": {"isomer_shift_mm_per_s": null, "quadrupole_splitting_mm_per_s": 0}}}, "ground_state": {"method": "r²SCAN", "program": "dft", "energy_above_hull_meV_per_atom": 47, "magnetic_order": "none"}, "notes_on_the_results": {"notes": ["At Au the isomer shift comes out as +1.08 mm/s.", "By Löwdin's projections, Au's d orbitals hold 9.77 electrons. These counts move charge from anions to cations, so they compare only between sites with like neighbours, and to about 0.03 electron.", "The isomer shift is against a source in Pt, from the density at the nucleus by a straight line that is fitted to the measured shifts of 12 sites. It misses those by nearly a fifth of their range, so the shift isn't given as a value.", "The remaining notes are on the crystal's structure and ground state.", "Another structure of this formula, one from Alexandria in space group P4/mmm, lies 33 meV per atom below the crystal."]}, "run_times": {"this_property": ["r²SCAN single point with electric field gradients, 2 runs (4 atoms, 800 eV cutoff): 39 s (18×18×18 k-mesh) and 1.9 min (25×25×25 k-mesh) on 4 vCPUs (Intel Xeon).", "r²SCAN single point (4 atoms, 15×15×15 k-mesh): 16 s on 4 vCPUs (Intel Xeon).", "Together these used 11 vCPU-minutes."]}}